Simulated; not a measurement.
{"material": "amorphous SiO₂/largely crystalline HfO₂ with an oxide layer of 50% Ac and 50% Hg", "family": "dipole layers between amorphous silica and largely crystalline hafnia", "design": {"dopant": "Hg", "codopant": "Ac", "share": 50}, "added_cations_1e14_per_cm2": {"Ac": 3.63, "Hg": 3.63}, "method": "Learned potentials made this structure. NEP89 quenched the two films, and PET-MAD relaxed them, and then, with every mass set to 25 u, melted the middle of the stack at 5000 K, held it at 3200 K for 4.5 ps, cooled it to 1400 K in 9 ps and then to 100 K, and relaxed it. r²SCAN at 500 eV (PAW, Γ point, dipole correction) then relaxed it for up to 12 steps, towards 0.12 eV/Å. Atoms tagged 0 stayed where the potentials put them, and those tagged 2 moved as one body. The undoped stacks' and crystalline oxides' values were calculated beforehand in the DFT code, with the same PAW files. A threshold shift is the vacuum step of a blank, which is the same stack with a layer of HfO₂, less this stack's.", "check_against_measurements": "This method missed its check: for six elements, differences between mean shifts were 0.32 V off, where 0.25 was allowed and predicting no change gives 0.44. That supports a large change's direction, and not its size. The other quantities are unchecked. No measured shift was compared for Ac. No measured shift was compared for Hg.", "limits": "There is no silicon channel, gate metal or fixed charge, and the layer was put at the interface by hand. The potentials have no explicit long-range electrostatics. PET-MAD's energies favour large dipoles more than r²SCAN's do, so it probably exaggerates differences between layers. The slab's free faces can set its gap. The melt's height is fixed by an assumed volume for each oxide, which the added thickness mostly repeats.", "note": "This is one small glass. Its step scatters from glass to glass by 0.6 to 1.2 V, depending on the layer, so only the mean of many is a prediction. A state's shares are as the DFT code divides it among the atoms, and another division would give other shares.", "zero_of_the_shifts": "The blank only adds HfO₂ to HfO₂, which should shift nothing, yet its vacuum step lies 0.26 ± 0.05 V from that of the stack with no layer, for an unknown cause. So the zero of these shifts is unsure by about that much, and those from the blank were mostly more negative than the measured ones.", "left_out_of_the_mean_because": "the gap was under 0.2 eV", "r2SCAN": {"vacuum_step_hafnia_less_silica_eV": -1.279, "slab_gap_eV": 0.104, "highest_filled_state_shares": {"O": 0.92, "Si": 0.01, "Hf": 0.02, "Ac": 0.0, "Hg": 0.05}, "lowest_empty_state_shares": {"O": 0.94, "Si": 0.01, "Hf": 0.03, "Ac": 0.01, "Hg": 0.01}, "threshold_shift_V": -0.617, "largest_force_left_eV_per_angstrom": 0.096, "dopants": {"Ac": {"effective_coordination_number": 6.37, "oxygen_bond_angstrom": 2.561, "share_of_its_oxygens_on_Si": 0.33, "share_of_its_oxygens_on_Hf": 0.76}, "Hg": {"effective_coordination_number": 1.73, "oxygen_bond_angstrom": 2.092, "share_of_its_oxygens_on_Si": 0.71, "share_of_its_oxygens_on_Hf": 0.29}}, "Si_O_Si_bridges": 41, "oxygens_on_one_Si": 14, "O_O_bonds": 0}, "structure_from_the_learned_potentials": {"cell_angstrom": [10.5, 10.5, 29.0], "elements": "O O O O Si Si O Si Si Si Si O O Si O O O O Si O O O Si O O O Si Si O Si Si Si Si O O O O Si O O O Si O Si O O O O Si O O O O O O Si Si O Si O O O O O Si O O O O Si O O Hf O O O O O O O O O O O O O O Hf O Hf O Hf O O Hf O O O O O Hf Hf O Hf O O O O O Hf O Hf Hf Hf O Hf O Hf O Hf O O O O O O Hf Hf Hf O Hf O O O Hf Hf Hf O O O O Hf Hf O Ac O Ac O Ac O Hg Hg O O O O O Hg O O Hg Ac", "tags": "111001101011111101001001001001000101011101111011100000110100111010100101112111121122211222112212121121212222222112221212121211122212112121121112111111111111111111", "positions_angstrom": [[1.372, 4.324, 11.094], [2.335, 6.808, 12.703], [3.721, 8.519, 14.286], [1.158, 9.436, 7.12], [10.282, 9.322, 7.927], [6.57, 5.914, 12.413], [2.515, 8.89, 11.362], [3.871, 9.848, 6.435], [8.573, 2.444, 11.56], [7.702, 5.45, 6.386], [3.948, 0.171, 9.296], [3.919, 6.865, 10.473], [1.299, 6.75, 10.226], [2.346, 7.623, 14.142], [7.42, 5.648, 16.297], [7.226, 1.817, 12.243], [6.388, 6.367, 6.187], [1.783, 0.525, 12.898], [8.786, 3.986, 8.779], [4.925, 8.612, 6.265], [10.216, 4.747, 9.049], [4.45, 1.598, 8.756], [5.206, 7.167, 6.948], [9.383, 1.157, 10.886], [5.641, 7.363, 8.513], [8.546, 9.056, 5.347], [6.073, 4.634, 16.375], [4.771, 2.083, 7.243], [7.656, 3.997, 5.652], [1.139, 5.161, 9.725], [1.164, 9.407, 5.509], [3.706, 4.853, 7.843], [9.131, 0.048, 5.75], [4.848, 4.907, 8.989], [3.899, 6.18, 6.907], [8.299, 3.419, 10.238], [9.299, 10.493, 7.379], [0.571, 10.114, 13.553], [6.123, 8.976, 12.882], [7.086, 4.587, 13.158], [9.624, 7.906, 7.466], [9.559, 10.045, 10.906], [5.156, 6.353, 13.039], [7.701, 8.585, 12.709], [5.13, 9.844, 9.988], [0.422, 7.996, 5.101], [2.839, 0.672, 10.398], [6.409, 5.937, 10.765], [5.252, 6.313, 9.724], [3.931, 3.467, 7.011], [6.352, 2.299, 7.111], [4.395, 0.877, 6.2], [0.125, 0.099, 5.043], [2.744, 9.601, 5.25], [7.794, 6.992, 12.607], [2.804, 10.402, 11.806], [9.46, 7.758, 5.831], [8.136, 9.302, 11.271], [7.792, 2.586, 6.457], [8.871, 6.288, 5.61], [6.719, 3.25, 15.75], [10.45, 9.58, 12.15], [9.267, 3.088, 12.872], [8.246, 1.367, 5.468], [4.881, 9.523, 13.734], [8.867, 2.793, 7.668], [4.187, 0.064, 12.668], [2.251, 5.004, 8.542], [7.91, 5.144, 7.992], [2.533, 7.297, 11.145], [3.472, 9.816, 8.023], [10.263, 9.508, 9.537], [8.471, 4.11, 14.62], [0.404, 0.34, 18.056], [1.537, 9.484, 23.954], [3.212, 9.379, 20.272], [3.204, 3.906, 18.184], [1.114, 8.718, 14.242], [8.612, 7.573, 18.315], [6.78, 5.985, 23.957], [0.494, 9.504, 20.245], [3.301, 2.465, 20.397], [1.852, 7.733, 22.137], [9.595, 9.488, 23.904], [9.591, 5.992, 23.912], [9.414, 2.792, 15.758], [6.043, 7.705, 18.281], [5.632, 0.736, 23.525], [4.382, 4.243, 21.944], [8.224, 5.989, 22.435], [8.457, 9.501, 20.162], [4.749, 7.729, 19.885], [4.382, 0.736, 21.939], [7.107, 4.238, 22.141], [10.129, 4.424, 19.7], [7.106, 0.737, 22.141], [2.814, 0.931, 15.783], [4.338, 5.996, 23.902], [0.622, 6.101, 20.105], [3.415, 8.657, 17.589], [5.636, 4.237, 23.529], [7.246, 9.421, 18.484], [7.106, 7.737, 22.143], [4.157, 10.319, 16.71], [1.855, 0.736, 22.137], [9.634, 0.737, 21.951], [9.594, 2.487, 23.906], [6.781, 9.487, 23.957], [1.852, 4.239, 22.131], [2.97, 9.485, 22.421], [4.339, 9.488, 23.894], [9.782, 0.754, 19.777], [4.497, 0.763, 19.827], [0.389, 0.735, 23.532], [9.633, 4.239, 21.952], [5.631, 7.736, 23.529], [5.704, 2.453, 19.802], [0.39, 4.236, 23.533], [0.733, 7.952, 18.05], [0.387, 7.734, 23.535], [8.295, 0.904, 18.24], [1.536, 5.982, 23.955], [7.954, 9.369, 16.601], [1.536, 2.489, 23.948], [8.555, 6.044, 20.314], [8.442, 4.237, 18.541], [7.309, 2.599, 18.664], [2.972, 5.987, 22.424], [8.222, 9.487, 22.433], [4.339, 2.488, 23.893], [4.373, 4.149, 19.724], [6.78, 2.487, 23.953], [5.739, 9.58, 20.02], [5.704, 0.462, 17.857], [8.224, 2.487, 22.432], [10.0, 7.695, 19.848], [2.971, 2.488, 22.419], [3.116, 0.684, 18.331], [8.358, 2.334, 20.341], [9.634, 7.734, 21.951], [3.384, 6.125, 20.008], [1.803, 9.549, 18.71], [7.282, 6.005, 18.693], [4.381, 7.735, 21.941], [1.153, 2.448, 17.183], [5.963, 4.336, 18.044], [8.028, 0.769, 15.247], [4.662, 5.215, 15.953], [9.486, 7.651, 15.917], [9.799, 5.605, 14.46], [3.268, 2.341, 14.261], [4.174, 4.641, 13.653], [0.334, 2.511, 19.567], [8.495, 9.056, 14.005], [1.998, 6.583, 15.27], [5.846, 5.932, 20.091], [5.414, 10.32, 15.032], [0.384, 5.021, 12.765], [0.49, 4.684, 17.854], [10.297, 0.426, 14.651], [6.214, 0.635, 11.026], [2.463, 6.063, 17.527]]}, "structure_after_r2SCAN": {"cell_angstrom": [10.5, 10.5, 29.0], "elements": "O O O O Si Si O Si Si Si Si O O Si O O O O Si O O O Si O O O Si Si O Si Si Si Si O O O O Si O O O Si O Si O O O O Si O O O O O O Si Si O Si O O O O O Si O O O O Si O O Hf O O O O O O O O O O O O O O Hf O Hf O Hf O O Hf O O O O O Hf Hf O Hf O O O O O Hf O Hf Hf Hf O Hf O Hf O Hf O O O O O O Hf Hf Hf O Hf O O O Hf Hf Hf O O O O Hf Hf O Ac O Ac O Ac O Hg Hg O O O O O Hg O O Hg Ac", "tags": "111001101011111101001001001001000101011101111011100000110100111010100101112111121122211222112212121121212222222112221212121211122212112121121112111111111111111111", "positions_angstrom": [[1.428, 4.238, 11.039], [2.506, 6.658, 12.644], [3.924, 8.291, 14.276], [1.158, 9.436, 7.12], [10.282, 9.322, 7.927], [6.767, 5.795, 12.283], [2.499, 8.811, 11.364], [3.871, 9.848, 6.435], [8.624, 2.38, 11.499], [7.702, 5.45, 6.386], [4.002, 0.153, 9.271], [3.982, 6.84, 10.464], [1.31, 6.693, 10.242], [2.491, 7.503, 14.038], [7.477, 5.284, 16.089], [7.318, 1.693, 12.218], [6.388, 6.367, 6.187], [1.94, 0.519, 12.878], [8.786, 3.986, 8.779], [4.925, 8.612, 6.265], [10.214, 4.734, 9.054], [4.45, 1.598, 8.756], [5.206, 7.167, 6.948], [9.388, 1.138, 10.718], [5.641, 7.363, 8.513], [8.546, 9.056, 5.347], [6.161, 4.26, 16.199], [4.771, 2.083, 7.243], [7.656, 3.997, 5.652], [1.145, 5.121, 9.711], [1.164, 9.407, 5.509], [3.706, 4.853, 7.843], [9.131, 0.048, 5.75], [4.861, 4.885, 8.976], [3.899, 6.18, 6.907], [8.306, 3.42, 10.244], [9.299, 10.493, 7.379], [0.745, 10.104, 13.519], [6.239, 8.709, 12.659], [7.266, 4.439, 12.979], [9.624, 7.906, 7.466], [9.641, 10.047, 10.836], [5.371, 6.174, 13.015], [7.85, 8.441, 12.524], [5.21, 9.813, 9.898], [0.422, 7.996, 5.101], [2.915, 0.606, 10.402], [6.492, 5.89, 10.672], [5.292, 6.285, 9.687], [3.931, 3.467, 7.011], [6.352, 2.299, 7.111], [4.395, 0.877, 6.2], [0.125, 0.099, 5.043], [2.744, 9.601, 5.25], [8.013, 6.845, 12.445], [2.893, 10.307, 11.78], [9.46, 7.758, 5.831], [8.262, 9.208, 11.125], [7.792, 2.586, 6.457], [8.871, 6.288, 5.61], [6.764, 2.926, 15.472], [10.507, 9.728, 12.135], [9.398, 2.903, 12.823], [8.246, 1.367, 5.468], [5.061, 9.263, 13.586], [8.867, 2.793, 7.668], [4.303, -0.179, 12.603], [2.251, 5.004, 8.542], [7.91, 5.144, 7.992], [2.576, 7.227, 11.106], [3.472, 9.816, 8.023], [10.392, 9.486, 9.522], [8.571, 3.947, 14.534], [0.589, -0.128, 17.813], [1.782, 9.141, 23.687], [3.457, 9.076, 20.055], [3.508, 3.481, 17.928], [1.317, 8.646, 14.038], [8.849, 7.243, 18.024], [7.024, 5.643, 23.69], [0.735, 9.138, 20.055], [3.548, 2.138, 20.095], [2.096, 7.391, 21.87], [9.839, 9.146, 23.637], [9.836, 5.65, 23.644], [9.509, 2.629, 15.672], [6.294, 7.394, 18.018], [5.877, 0.394, 23.258], [4.626, 3.901, 21.677], [8.468, 5.647, 22.168], [8.712, 9.127, 19.907], [4.92, 7.474, 19.546], [4.626, 0.394, 21.672], [7.352, 3.896, 21.874], [10.289, 3.928, 19.478], [7.351, 0.395, 21.874], [3.142, 0.516, 15.521], [4.582, 5.653, 23.635], [0.782, 5.646, 19.833], [3.742, 8.185, 17.598], [5.88, 3.895, 23.262], [7.484, 9.089, 18.241], [7.35, 7.395, 21.876], [4.394, 9.867, 16.51], [2.1, 0.394, 21.87], [9.879, 0.395, 21.684], [9.838, 2.145, 23.639], [7.025, 9.145, 23.69], [2.097, 3.897, 21.864], [3.214, 9.143, 22.154], [4.583, 9.146, 23.627], [10.031, 0.376, 19.536], [4.731, 0.42, 19.553], [0.634, 0.393, 23.265], [9.878, 3.897, 21.685], [5.876, 7.394, 23.262], [5.98, 2.09, 19.612], [0.634, 3.894, 23.265], [0.974, 7.567, 17.894], [0.632, 7.392, 23.268], [8.502, 0.577, 18.044], [1.781, 5.64, 23.688], [8.095, 9.103, 16.37], [1.781, 2.147, 23.681], [8.741, 5.718, 20.048], [8.659, 3.929, 18.238], [7.554, 2.273, 18.442], [3.217, 5.645, 22.156], [8.466, 9.145, 22.166], [4.584, 2.146, 23.626], [4.673, 3.812, 19.507], [7.025, 2.145, 23.686], [5.967, 9.236, 19.772], [5.896, 0.116, 17.625], [8.469, 2.145, 22.164], [10.196, 7.33, 19.594], [3.216, 2.146, 22.152], [3.318, 0.271, 18.068], [8.69, 2.113, 20.071], [9.879, 7.392, 21.684], [3.586, 5.719, 19.748], [2.025, 9.161, 18.538], [7.501, 5.7, 18.392], [4.626, 7.393, 21.674], [1.305, 1.906, 16.792], [6.164, 3.946, 17.848], [8.089, 0.561, 15.055], [4.717, 4.85, 15.868], [9.812, 7.587, 15.678], [9.893, 5.436, 14.375], [3.68, 2.077, 14.173], [4.426, 4.369, 13.402], [0.62, 2.075, 19.306], [8.633, 8.957, 13.801], [2.022, 6.544, 15.192], [6.028, 5.618, 19.795], [5.68, 10.02, 14.864], [0.444, 4.893, 12.685], [0.732, 4.18, 17.646], [10.536, 0.26, 14.765], [6.294, 0.57, 10.961], [2.613, 5.674, 17.326]]}, "run_times": ["melt and quench of 2 cells with the learned potential PET-MAD, 64 runs (162 atoms): 2,187 to 12,971 s each on 4 vCPUs (AMD EPYC, Intel Xeon).", "r²SCAN relaxation, 117 runs (162 atoms): 395 to 4,771 s each on 16 vCPUs (AMD EPYC, Intel Xeon).", "HSE06 single point (162 atoms): 1,364 s on 16 vCPUs (AMD EPYC)."]}